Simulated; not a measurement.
{"formula": "Pb4ZrTi3O12", "space_group": "I4mm", "property": "point defect", "of": {"defect": "Bi on Pb's site"}, "method": {"name": "HSE06 supercell at one k-point, with the atoms held where r²SCAN left them after a search in PBEsol, and corrected for its size", "program": "VASP 6.6.1, with our DFT code for the band gap and the permittivities, and pydefect 0.10.1 for the correction", "known_error": "Twenty donors' levels were 0.13 eV from measured ones on average, but the eight deeper than 0.1 eV were 0.3 off and the worst 1.2."}, "notes": ["Charges from +1 to −1 were calculated, in a supercell of 80 atoms whose images lie 11.1 Å apart. There, at one mean-value k-point, away from Γ, VASP relaxed seven defect structures with PBEsol, and then, with r²SCAN, the best at each charge that the defect held. A relaxation stops, often at its first step in the second functional, once it is predicted to gain under 4 meV more in the first or 8 meV in the second, and that gain is counted. One that runs out of steps may have up to 50 meV left. The size correction (after Kumagai and Oba) uses a static permittivity of 20 to 99 by axis.", "Spin–orbit coupling is left out, and could move a level in the 6p shell of Bi by half an eV or more, though hardly one in its 6s shell.", "Only the nearest neighbours are listed, so longer bonds may be left out.", "In such a compound of Pb and Ti, HSE06's gap may be too wide as well as too narrow, and the levels' depths err with it.", "The remaining notes are on the crystal's structure and ground state.", "The gap in r²SCAN is typically 20 to 30% too narrow, by our tests."], "caution": "Some of these results are doubtful; see the notes after them.", "structure": {"cell": {"a": 7.869, "c": 8.669}, "sites": [["Pb", "8c", 0.241, 0.241, 0], ["Zr", "2a", 0, 0, 0.2853], ["Ti", "2a", 0, 0, 0.7703], ["Ti", "4b", 0, 0.5, 0.2744], ["O", "2a", 0, 0, 0.0594], ["O", "2a", 0, 0, 0.5675], ["O", "4b", 0, 0.5, 0.0734], ["O", "8d", 0.2482, 0, 0.8185], ["O", "8d", 0.2601, 0, 0.3261]], "relaxed_in": "r²SCAN", "starting_structure": "an ordered model of a disordered alloy, made by putting other elements into a structure from the Materials Project or the Crystallography Open Database and relaxing it with the learned potential PET-OMat"}, "values": {"host_band_gap_eV": 3.33, "stable_charges": null, "transition_levels": [{"charges": "+1/0", "above_valence_band_eV": null, "below_conduction_band_eV": null}]}, "ground_state": {"method": "r²SCAN", "program": "our DFT code", "energy_above_hull_meV_per_atom": 17, "magnetic_order": "none"}, "notes_on_the_results": {"notes": ["VASP then ran HSE06 on two of the defect's structures and on the perfect cell, with the atoms held. Those are the states that were stable in r²SCAN or might become so, and the hybrid hasn't tested any other charge. The valence-band top is the perfect cell's highest level, moved by r²SCAN's step from its k-point to the true top, and the gap of 3.3 eV is HSE06's by our DFT code. These values leave out spin–orbit coupling, which narrows the ground state's gap by 0.02 eV.", "The study in r²SCAN has these doubts. An electron traps itself beside it by 0.37 eV, and in the perfect crystal by 0.26 eV, so the defect hardly binds it, and the energy and levels at a charge of 0 aren't counted. The hybrid ran only on its structures, so a level beside a charge of 0 isn't settled here either.", "As the Fermi level rises through the gap, the defect's charge seems to go from +1 to 0. (+1/0) isn't settled, and came out 2.90 eV above the valence-band top and 0.43 eV below the conduction-band bottom. No negative state was found to be stable in the gap (but no starting structure put a second electron into the first one's distortion).", "Counting from the valence-band top, the study from r²SCAN's energies, in the same gap, has (+1/0) at 2.96 eV. That study's energy at a charge of 0 isn't plain r²SCAN's, whose self-interaction tends to spread a carrier. The trapped electron's energy is taken from its orbital, as calculated in the same structure without that carrier. Not all of that study's levels are settled.", "At a charge of +1, it has 8 O at 2.24 to 3.04 Å, where Pb had 8 O at 2.46 to 2.94 Å. At a charge of 0, with one unpaired electron and 76% of the atoms' spin on one Ti, it has 8 O at 2.24 to 3.05 Å, where Pb had 8 O at 2.46 to 2.94 Å.", "At a charge of 0, HSE06 leaves a force of 1.0 eV/Å, net of any in the perfect cell, on an atom, so that state might gain up to some tenths of an eV by relaxing. With self-interaction taken out, the study in r²SCAN traps an electron 0.37 eV from the conduction-band bottom, at a charge of 0. Methods can differ by half an eV or more on such a carrier, even on one structure."]}, "run_times": {"this_property": ["Our DFT code, r²SCAN single point (20 atoms, 32 k-points): 10 s on 4 vCPUs (AMD EPYC).", "Our DFT code, HSE06 single point (20 atoms, 32 k-points): 41 s on 16 vCPUs (AMD EPYC).", "Our DFT code, r²SCAN single point with band energies (20 atoms, 4×4×4 k-mesh, bands at 4 k-points): 15 s on 4 vCPUs (AMD EPYC).", "Our DFT code, r²SCAN DFPT Γ-point phonons, permittivity and Born charges with their ground state (20 atoms, 75 k-points, 75-point k-mesh for the density and further k-points of its own for the field's response): 69 s on 16 vCPUs (AMD EPYC).", "Our DFT code, r²SCAN DFPT Γ-point phonons with their ground state (20 atoms, 6×6×6 k-mesh): 2.3 min on 16 vCPUs (AMD EPYC).", "pydefect, finite-size charge corrections, 15 runs: 2 to 3 s each on 4 vCPUs, summing to 37 s.", "Its runs, timed or not, include those on the perfect crystal, and the semilocal search for the defect's structures."]}}